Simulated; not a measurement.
{"material": "amorphous SiO₂/largely crystalline HfO₂ with an oxide layer of 75% Mg and 25% W", "family": "dipole layers between amorphous silica and largely crystalline hafnia", "design": {"dopant": "Mg", "codopant": "W", "share": 25}, "added_cations_1e14_per_cm2": {"Mg": 5.44, "W": 1.81}, "method": "Learned potentials made this structure. NEP89 quenched the two films, and PET-MAD relaxed them, and then, with every mass set to 25 u, melted the middle of the stack at 5000 K, held it at 3200 K for 4.5 ps, cooled it to 1400 K in 9 ps and then to 100 K, and relaxed it. r²SCAN at 500 eV (PAW, Γ point, dipole correction) then relaxed it for up to 12 steps, towards 0.12 eV/Å. Atoms tagged 0 stayed where the potentials put them, and those tagged 2 moved as one body. The undoped stacks' and crystalline oxides' values were calculated beforehand in the DFT code, with the same PAW files. A threshold shift is the vacuum step of a blank, which is the same stack with a layer of HfO₂, less this stack's.", "check_against_measurements": "This method missed its check: for six elements, differences between mean shifts were 0.32 V off, where 0.25 was allowed and predicting no change gives 0.44. That supports a large change's direction, and not its size. The other quantities are unchecked. No measured shift was compared for W.", "limits": "There is no silicon channel, gate metal or fixed charge, and the layer was put at the interface by hand. The potentials have no explicit long-range electrostatics. PET-MAD's energies favour large dipoles more than r²SCAN's do, so it probably exaggerates differences between layers. The slab's free faces can set its gap. The melt's height is fixed by an assumed volume for each oxide, which the added thickness mostly repeats.", "note": "This is one small glass. Its step scatters from glass to glass by 0.6 to 1.2 V, depending on the layer, so only the mean of many is a prediction. A state's shares are as the DFT code divides it among the atoms, and another division would give other shares.", "zero_of_the_shifts": "The blank only adds HfO₂ to HfO₂, which should shift nothing, yet its vacuum step lies 0.26 ± 0.05 V from that of the stack with no layer, for an unknown cause. So the zero of these shifts is unsure by about that much, and those from the blank were mostly more negative than the measured ones. This layer's mean shift is negative from the blank and positive from the stack with no layer, so the calculation doesn't show which way it moves a threshold.", "threshold_shift_of_all_cells_V": {"mean": -0.252, "standard_error": 0.067, "cells": 127, "mean_from_the_stack_with_no_layer": 0.016}, "r2SCAN": {"vacuum_step_hafnia_less_silica_eV": -1.494, "slab_gap_eV": 3.162, "highest_filled_state_shares": {"O": 0.95, "Si": 0.0, "Hf": 0.05, "Mg": 0.0, "W": 0.0}, "lowest_empty_state_shares": {"O": 0.36, "Si": 0.02, "Hf": 0.02, "Mg": 0.01, "W": 0.59}, "threshold_shift_V": 0.323, "largest_force_left_eV_per_angstrom": 0.104, "dopants": {"Mg": {"effective_coordination_number": 4.08, "oxygen_bond_angstrom": 1.996, "share_of_its_oxygens_on_Si": 0.24, "share_of_its_oxygens_on_Hf": 0.72}, "W": {"effective_coordination_number": 4.74, "oxygen_bond_angstrom": 1.853, "share_of_its_oxygens_on_Si": 0.27, "share_of_its_oxygens_on_Hf": 0.45}}, "Si_O_Si_bridges": 45, "oxygens_on_one_Si": 7, "O_O_bonds": 0}, "structure_from_the_learned_potentials": {"cell_angstrom": [10.5, 10.5, 28.0], "elements": "O O O O O Si Si O O O O O O O Si O O Si O O O Si Si Si Si O O Si O O O Si O Si O O O O O O O Si O O O Si O Si O O Si Si O O Si O Si O O Si Si O O O Si O Si O O Si O Si Hf Hf Hf Hf Hf O O O O Hf O O Hf O Hf Hf Hf O O O O Hf O Hf O O O O O O O O O O O O O O O Hf Hf O Hf O Hf O O O Hf O Hf O O O O Hf O Hf O Hf Hf Hf O O O O O O O O O Hf Mg O O O Mg O O O O O Mg O Mg W W O Mg O Mg O", "tags": "11101111001111100001111010001011000001101101100001000001001011000110000121212121212221212211122211122221221121121221221211112211111121221221221111111111111111111111", "positions_angstrom": [[5.18, 9.703, 14.371], [2.716, 7.818, 10.472], [2.243, 4.637, 9.939], [6.349, 4.383, 5.652], [7.041, 8.885, 9.301], [3.555, 7.473, 11.832], [3.337, 4.675, 11.138], [5.14, 7.193, 11.588], [3.03, 7.819, 6.004], [0.044, 4.913, 8.383], [10.31, 0.378, 9.698], [7.253, 4.867, 11.096], [3.683, 0.748, 12.631], [4.803, 4.993, 10.594], [3.753, 10.016, 13.757], [4.617, 9.996, 6.173], [5.6, 1.878, 5.658], [1.66, 4.864, 8.439], [2.139, 3.711, 7.407], [3.466, 4.944, 17.248], [7.636, 7.204, 11.315], [7.802, 3.412, 10.702], [2.485, 8.986, 9.349], [7.954, 4.515, 5.916], [6.131, 6.081, 10.723], [3.749, 8.804, 8.353], [10.024, 2.492, 7.338], [2.183, 3.877, 5.786], [6.764, 2.675, 9.735], [4.959, 3.397, 7.732], [0.785, 1.984, 11.362], [10.22, 2.622, 12.428], [3.728, 3.622, 5.356], [8.817, 10.15, 6.052], [9.662, 0.844, 5.321], [1.021, 2.878, 5.19], [1.15, 9.013, 8.351], [5.784, 2.362, 12.467], [6.319, 6.449, 9.143], [2.187, 6.271, 7.844], [0.312, 4.049, 12.816], [4.349, 2.066, 11.872], [5.723, 0.973, 8.131], [9.52, 8.411, 9.803], [2.266, 10.338, 10.277], [6.803, 7.678, 8.203], [1.872, 5.429, 5.377], [10.202, 9.527, 8.835], [5.679, 7.827, 7.034], [2.694, 10.385, 14.974], [5.149, 3.364, 6.104], [10.038, 2.383, 5.71], [9.385, 9.998, 7.554], [8.171, 4.303, 7.532], [5.798, 0.552, 6.549], [4.342, 2.016, 10.189], [9.48, 3.697, 8.28], [8.848, 3.365, 5.17], [8.551, 2.717, 12.056], [4.233, 8.568, 6.839], [8.065, 8.571, 10.545], [9.163, 3.384, 9.809], [7.244, 10.468, 6.169], [8.555, 5.945, 5.4], [9.135, 7.288, 6.119], [3.292, 3.364, 12.102], [5.387, 2.325, 8.962], [8.223, 7.359, 7.478], [0.26, 7.228, 6.297], [1.817, 6.752, 6.332], [8.934, 8.699, 5.318], [0.876, 0.438, 10.905], [0.892, 1.422, 22.394], [2.414, 3.104, 17.168], [3.486, 3.172, 21.309], [4.965, 4.933, 18.696], [8.735, 6.672, 21.285], [0.907, 3.253, 18.404], [2.37, 4.921, 21.013], [3.756, 6.714, 19.134], [7.615, 4.923, 21.001], [1.574, 5.082, 13.981], [4.857, 3.176, 22.782], [7.299, 10.166, 22.819], [6.151, 1.42, 22.405], [6.797, 8.575, 17.265], [3.487, 6.674, 21.306], [4.94, 1.476, 18.793], [8.733, 10.172, 21.284], [2.044, 3.17, 22.83], [8.755, 1.43, 17.205], [8.94, 6.883, 19.164], [6.21, 3.026, 18.614], [6.152, 4.922, 22.402], [10.102, 3.172, 22.76], [0.896, 4.919, 22.396], [6.358, 4.936, 17.086], [7.937, 0.39, 14.067], [8.922, 4.957, 17.241], [4.896, 1.428, 20.823], [4.897, 8.422, 20.822], [7.3, 6.672, 22.816], [2.042, 6.672, 22.822], [1.066, 10.2, 18.777], [7.616, 8.421, 20.998], [10.144, 1.425, 20.804], [3.696, 3.223, 19.165], [6.194, 10.454, 18.726], [10.144, 8.426, 20.806], [7.048, 3.168, 15.434], [1.002, 6.563, 18.525], [6.153, 8.419, 22.4], [2.592, 6.82, 17.38], [7.3, 3.173, 22.818], [0.896, 8.423, 22.393], [1.866, 6.529, 15.458], [3.485, 10.175, 21.305], [4.856, 10.175, 22.777], [4.032, 8.41, 17.06], [2.041, 10.173, 22.826], [10.419, 8.378, 18.67], [7.476, 5.065, 13.659], [2.527, 10.223, 17.297], [3.705, 10.123, 19.084], [10.103, 6.673, 22.76], [4.856, 6.674, 22.782], [8.968, 3.076, 19.177], [7.726, 6.658, 17.509], [1.359, 8.545, 16.935], [0.125, 7.841, 15.28], [4.742, 4.889, 14.501], [7.852, 3.265, 17.448], [8.733, 3.173, 21.286], [10.305, 1.416, 18.587], [2.368, 1.424, 21.01], [10.144, 4.92, 20.808], [10.423, 6.286, 13.957], [2.371, 8.426, 21.012], [4.894, 4.927, 20.823], [9.09, 10.046, 19.092], [10.1, 10.178, 22.759], [7.615, 1.421, 21.007], [9.375, 7.894, 16.834], [5.274, 8.543, 18.729], [8.655, 6.429, 12.91], [6.217, 6.666, 18.888], [0.32, 10.026, 12.137], [1.802, 3.609, 15.304], [5.68, 8.426, 15.626], [3.256, 8.588, 12.967], [1.193, 1.274, 16.838], [8.913, 8.259, 13.799], [8.241, 9.733, 11.685], [3.74, 1.494, 17.16], [10.274, 4.91, 18.817], [2.871, 5.927, 12.255], [1.061, 1.018, 14.881], [6.374, 4.948, 15.048], [9.246, 9.997, 13.304], [10.148, 1.574, 13.663], [7.8, 10.227, 17.67], [0.032, 9.78, 14.757], [7.242, 2.187, 13.646], [6.728, 6.748, 15.492]]}, "structure_after_r2SCAN": {"cell_angstrom": [10.5, 10.5, 28.0], "elements": "O O O O O Si Si O O O O O O O Si O O Si O O O Si Si Si Si O O Si O O O Si O Si O O O O O O O Si O O O Si O Si O O Si Si O O Si O Si O O Si Si O O O Si O Si O O Si O Si Hf Hf Hf Hf Hf O O O O Hf O O Hf O Hf Hf Hf O O O O Hf O Hf O O O O O O O O O O O O O O O Hf Hf O Hf O Hf O O O Hf O Hf O O O O Hf O Hf O Hf Hf Hf O O O O O O O O O Hf Mg O O O Mg O O O O O Mg O Mg W W O Mg O Mg O", "tags": "11101111001111100001111010001011000001101101100001000001001011000110000121212121212221212211122211122221221121121221221211112211111121221221221111111111111111111111", "positions_angstrom": [[5.274, 9.883, 14.107], [2.685, 7.878, 10.454], [2.247, 4.648, 9.924], [6.349, 4.383, 5.652], [7.023, 8.908, 9.279], [3.573, 7.52, 11.763], [3.367, 4.716, 11.08], [5.15, 7.237, 11.514], [3.03, 7.819, 6.004], [0.044, 4.913, 8.383], [10.316, 0.411, 9.638], [7.262, 4.891, 11.014], [3.595, 0.806, 12.478], [4.832, 5.012, 10.559], [3.795, 10.095, 13.59], [4.617, 9.996, 6.173], [5.6, 1.878, 5.658], [1.66, 4.864, 8.439], [2.139, 3.711, 7.407], [3.645, 5.039, 16.902], [7.633, 7.249, 11.279], [7.778, 3.419, 10.662], [2.484, 9.032, 9.32], [7.954, 4.515, 5.916], [6.151, 6.109, 10.69], [3.749, 8.804, 8.353], [10.024, 2.492, 7.338], [2.183, 3.877, 5.786], [6.747, 2.666, 9.712], [4.959, 3.397, 7.732], [0.787, 2.065, 11.241], [10.185, 2.681, 12.289], [3.728, 3.622, 5.356], [8.817, 10.15, 6.052], [9.662, 0.844, 5.321], [1.021, 2.878, 5.19], [1.15, 9.013, 8.351], [5.738, 2.374, 12.392], [6.317, 6.447, 9.112], [2.187, 6.271, 7.844], [0.246, 4.125, 12.644], [4.305, 2.121, 11.792], [5.723, 0.973, 8.131], [9.514, 8.425, 9.805], [2.302, 10.424, 10.176], [6.803, 7.678, 8.203], [1.872, 5.429, 5.377], [10.202, 9.527, 8.835], [5.679, 7.827, 7.034], [2.766, 10.46, 14.813], [5.149, 3.364, 6.104], [10.038, 2.383, 5.71], [9.385, 9.998, 7.554], [8.171, 4.303, 7.532], [5.798, 0.552, 6.549], [4.29, 2.086, 10.126], [9.48, 3.697, 8.28], [8.848, 3.365, 5.17], [8.502, 2.689, 11.992], [4.233, 8.568, 6.839], [8.052, 8.627, 10.522], [9.156, 3.375, 9.8], [7.244, 10.468, 6.169], [8.555, 5.945, 5.4], [9.135, 7.288, 6.119], [3.272, 3.429, 12.069], [5.378, 2.334, 8.936], [8.223, 7.359, 7.478], [0.26, 7.228, 6.297], [1.817, 6.752, 6.332], [8.934, 8.699, 5.318], [0.912, 0.517, 10.806], [1.053, 1.537, 22.033], [2.581, 3.202, 16.903], [3.648, 3.287, 20.948], [5.132, 5.046, 18.35], [8.896, 6.787, 20.925], [1.065, 3.381, 18.114], [2.531, 5.036, 20.652], [3.923, 6.819, 18.792], [7.776, 5.038, 20.64], [1.626, 5.095, 13.751], [5.018, 3.291, 22.422], [7.46, 10.281, 22.458], [6.312, 1.536, 22.044], [6.981, 8.68, 16.901], [3.648, 6.789, 20.945], [5.121, 1.589, 18.434], [8.894, 10.287, 20.924], [2.205, 3.285, 22.469], [8.942, 1.569, 16.845], [9.1, 6.97, 18.816], [6.368, 3.155, 18.292], [6.313, 5.037, 22.042], [10.263, 3.287, 22.4], [1.057, 5.034, 22.035], [6.522, 5.063, 16.767], [7.994, 0.37, 14.086], [9.076, 5.057, 16.857], [5.058, 1.543, 20.463], [5.058, 8.537, 20.461], [7.462, 6.787, 22.456], [2.203, 6.787, 22.462], [1.228, 10.286, 18.485], [7.777, 8.536, 20.637], [10.305, 1.54, 20.443], [3.849, 3.331, 18.812], [6.374, 10.586, 18.308], [10.306, 8.541, 20.445], [7.061, 3.203, 15.196], [1.171, 6.664, 18.209], [6.314, 8.534, 22.04], [2.762, 6.915, 17.065], [7.461, 3.288, 22.458], [1.057, 8.538, 22.032], [1.992, 6.543, 15.188], [3.646, 10.29, 20.944], [5.017, 10.29, 22.416], [4.213, 8.498, 16.718], [2.202, 10.288, 22.466], [10.584, 8.486, 18.336], [7.742, 5.068, 13.47], [2.682, 10.326, 17.002], [3.892, 10.236, 18.747], [10.264, 6.788, 22.399], [5.017, 6.789, 22.421], [9.123, 3.196, 18.829], [7.886, 6.775, 17.165], [1.54, 8.627, 16.642], [0.315, 7.926, 15.006], [4.936, 4.995, 14.078], [8.013, 3.37, 17.122], [8.894, 3.288, 20.925], [10.46, 1.527, 18.255], [2.53, 1.539, 20.65], [10.305, 5.035, 20.447], [10.571, 6.388, 13.692], [2.532, 8.541, 20.652], [5.056, 5.042, 20.462], [9.236, 10.157, 18.71], [10.261, 10.293, 22.398], [7.776, 1.536, 20.647], [9.547, 7.974, 16.523], [5.456, 8.666, 18.367], [8.821, 6.487, 12.731], [6.381, 6.793, 18.544], [0.383, 10.09, 12.034], [1.894, 3.598, 15.029], [5.851, 8.536, 15.27], [3.294, 8.626, 12.909], [1.346, 1.388, 16.606], [9.067, 8.32, 13.645], [8.25, 9.819, 11.629], [3.903, 1.598, 16.825], [10.426, 5.037, 18.462], [2.897, 5.981, 12.158], [1.173, 1.187, 14.662], [6.524, 5.02, 14.744], [9.323, 10.08, 13.219], [10.158, 1.628, 13.521], [7.983, 10.352, 17.238], [0.139, 9.901, 14.617], [7.178, 2.069, 13.548], [6.852, 6.838, 15.143]]}, "run_times": ["melt and quench of 2 cells with the learned potential PET-MAD, 64 runs (164 atoms): 1,999 to 5,488 s each on 4 vCPUs (AMD EPYC, Intel Xeon).", "r²SCAN relaxation, 128 runs (164 atoms): 104 to 896 s each on 16 vCPUs (AMD EPYC, Intel Xeon).", "HSE06 single point, 4 runs (164 atoms): 408 to 715 s each on 16 vCPUs (AMD EPYC, Intel Xeon)."]}